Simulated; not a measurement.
{"formula": "ScCoSb", "space_group": "P-62m", "property": "Mössbauer parameters", "of": {"nucleus": "121Sb"}, "method": {"name": "r²SCAN", "program": "dft", "known_error": "In our tests its isomer shifts missed 16 measured ones by 0.5 mm/s on average, and its quadrupole couplings missed 83 measured ones of various elements, three of them Sb's, by 10% in the median."}, "notes": ["The parameters are for atoms at rest. Velocities are for the γ ray of 37.13 keV. The coupling is eQVzz, for the ground level's tabulated quadrupole moment Q of −543 mb (Stone, IAEA, INDC(NDS)-0833, 2021). A site's number counts its element's sites in the structure's order.", "The hyperfine field rests on the calculated magnetic order, leaves out its orbital and dipolar parts, and isn't given as a value. At Sb in Pd₂MnSb it was 15% too large (Phys. Rev. C 13, OSTI 7362589).", "The isomer shift is against InSb, from the density at the nucleus by a straight line that is fitted to the measured shifts of 16 sites. In our tests that line put InSb itself at +0.47 mm/s, and not at zero. How well it ranks similar crystals hasn't been tested.", "Spin–orbit coupling is left out, which can move the gradients at and beside Sb. In our tests it moved some heavy elements' by next to nothing, and Bi's in Bi₂Se₃ by over half.", "The gradients are those of the magnetic state, whose order, uneven filling of the orbitals or slight distortion can give a site a gradient or an asymmetry that the structure's symmetry forbids.", "The remaining notes are on the crystal's structure and ground state.", "r²SCAN puts the magnetic metals Cr, Fe and Co too low in energy beside many of their compounds, so one that has been made can seem unstable, most of all where that element is among its competing phases.", "r²SCAN can give a metal moments that are too large, or that the real one lacks, and can choose the wrong order."], "caution": "The crystal's structure or ground state is in some doubt; see the notes after the results.", "structure": {"cell": {"a": 6.783, "c": 4.049}, "sites": [["Sc", "3f", 0.4204, 0, 0], ["Co", "3g", 0.7577, 0, 0.5], ["Sb", "1a", 0, 0, 0], ["Sb", "2d", "1/3", "2/3", 0.5]], "relaxed_in": "r²SCAN", "starting_structure": "a guess, made by putting other elements into a structure that a learned potential had relaxed, and scaling its cell"}, "values": {"sites": {"Sb1": {"isomer_shift_mm_per_s": 2.7, "quadrupole_coupling_mm_per_s": 0.69, "Vzz_1e21_V_per_m2": -1.58, "asymmetry": 0, "Vzz_axis": "along c", "contact_hyperfine_field_T": null}, "Sb2": {"isomer_shift_mm_per_s": 2.4, "quadrupole_coupling_mm_per_s": 2.98, "Vzz_1e21_V_per_m2": -6.79, "asymmetry": 0, "Vzz_axis": "along c", "contact_hyperfine_field_T": null}}, "mean_isomer_shift_mm_per_s": 2.5}, "ground_state": {"method": "r²SCAN", "program": "dft", "energy_above_hull_meV_per_atom": 149, "magnetic_order": "antiferromagnetic"}, "notes_on_the_results": {"notes": ["At Sb1 the calculation gives a contact hyperfine field of zero.", "At Sb2 the calculation gives a contact hyperfine field of size 11.1 T.", "By Löwdin's projections, Sb1's valence shell holds 1.54 s and 3.96 p electrons, of which the p orbital along the axis of Vzz holds 1.33 electrons, and the two across it 1.31 each on average; Sb2's valence shell holds 1.51 s and 4.02 p electrons, of which the p orbital along the axis of Vzz holds 1.36 electrons, and the two across it 1.33 each on average. These counts move charge from anions to cations, so they compare only between sites with like neighbours, and to about 0.03 electron. In our tests an imbalance of under 0.2 electron followed the gradient poorly. In a few test crystals an s electron was worth about −19 mm/s of shift, and a p electron +1.", "The remaining notes are on the crystal's structure and ground state.", "Another structure of this formula, one built by analogy with a form of ScCoP, in space group Pnma, lies 51 meV per atom below the crystal."]}, "run_times": {"this_property": ["r²SCAN single point with electric field gradients, 2 runs (18 atoms, spin-polarised): 83 s (384 k-points) and 2.2 min (800 k-points) on 16 vCPUs (Intel Xeon).", "r²SCAN single point (18 atoms, 384 k-points, spin-polarised): 78 s on 16 vCPUs (Intel Xeon).", "Together these used 78 vCPU-minutes."]}}